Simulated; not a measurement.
{"material": "LaNiGa", "space_group": "P2_1/c (14)", "method": "Plane-wave PAW DFT in our DFT code, on a perfect, fully ordered crystal, which may really be disordered, or stable only at another pressure or temperature. The main method, r²SCAN, relaxed it at 0 K within its space group, and searched its primitive cell for a lower electronic or magnetic state. Its Fermi surface is in r²SCAN, PBEsol, LAK (the meta-GGA of Lebeda, Aschebrock and Kümmel), HSE06 and r²SCAN with spin–orbit coupling, all from that structure and any moments, with no further search. Spin–orbit coupling is left out unless it's named. The interpolated bands were cut into sheets at a row of energies, for a thermal mean at 295 K, and Chambers's formula was summed over the electrons' semiclassical orbits on them, without magnetic breakdown. Except in any section on phonons, the scattering isn't calculated. Every state is assumed to have either the same mean free path λ or the same relaxation time, whose size then cancels from the weak-field Hall coefficient. In r²SCAN with spin–orbit coupling the sheets are the program's coarser ones, since the run with the usual ones failed. The Hall tensors for assumed scattering in r²SCAN with spin–orbit coupling, at 295 K, and any bands' parts of them, come instead from further runs, in which our own code summed the weak-field limit of Chambers's formula over the sheets' triangles, with no orbits. Those sheets were cut at the usual accuracy, though in r²SCAN with spin–orbit coupling without the program's optional refinement.", "definitions": "The Hall tensor R is that of E = (R B) × J, and is negative for electrons. Its mean is a third of its trace. The Hall density is 1/|eR|, from that mean, and counts the carriers only for a single round pocket. ρλ is the resistivity times an equal path, and its mean is that of the mean conductivity. The Hall mobility is the size of the mean R over the mean resistivity, so in an anisotropic metal it mixes directions. It's left out where the anisotropy is extreme, or puts it above the mobility for every choice of axes. The ballistic conductance is per area of the named plane. x lies along a, y in the plane of a and b, and z at right angles to both.", "tests": "Our tests, as shares of a Hall tensor's largest component (or of 0.5e-10 m³/C, if that is more), for assumed scattering: in the main method, finer meshes and sheets moved about 4,000 metals' tensors at 0 K by a median 0.3%, about one in 100 by over 10%, and the worst by 56%. Our own sum over the triangles stands in for the orbits where the usual sheets failed, where ρλ differs over tenfold between directions, or where the tensors at 0 and 295 K lie very far apart. In PBEsol, VASP with BoltzTraP2 repeated 131 cells of up to 8 atoms within a median 2.5% for equal paths and 5% for equal times, though a tenth were over about 20% off, and the worst 73%. The finer settings moved the mean transverse magnetoresistance at 100 T nm by a median 0.3% of itself and up to 20%, where it's over 0.001%. HSE06's k-mesh is twice as coarse as the others', and neither it nor the phonons' meshes were tested.", "lab_check": "Our Hall coefficients missed their lab check, which was fixed beforehand for equal paths. In 15 nonmagnetic compounds at room temperature, two of them silicides and none an aluminide, the main method's differed from the measured ones by a median 59%, with one sign wrong, and 5 of 14 elements' signs were wrong too. For equal times the compounds' differed by 57%, with no sign wrong. With the phonons' own scattering they differed by 39%, with no sign wrong, in the 14 that gave a value. Most of the measurements are of films or were read off figures, and three doubtful ones were left out. Other studies of three of our worst misses, which we looked for only afterwards, differ from those used by up to tenfold and lie nearer to ours, so these figures may overstate our errors up to twofold.", "doubts": ["Some of these results are doubtful; see the notes after them."], "with_the_phonons'_scattering": "Its phonons weren't calculated, so its stability is unchecked too.", "Hall_coefficient_at_295_K_for_assumed_scattering_1e-10_m3_C": {"r²SCAN": {"equal_mean_free_paths": {"xx": 9.83, "xz": 7.75, "yy": -6.24, "zx": 4.75, "zz": -1.76, "mean": 0.609}, "equal_relaxation_times": {"xx": 11.3, "xz": 8.79, "yy": -4.12, "zx": 3.54, "zz": -5.3, "mean": 0.637}}, "PBEsol": {"equal_mean_free_paths": {"xx": 3.44, "xz": 5.08, "yy": -2.23, "zx": 4.69, "zz": -1.14, "mean": 0.021}, "equal_relaxation_times": {"xx": 4.59, "xz": 5.3, "yy": -1.82, "zx": 3.83, "zz": -3.74, "mean": -0.323}}, "LAK": {"equal_mean_free_paths": {"xx": 13.2, "xz": 11.4, "yy": -9.25, "zx": 5.81, "zz": -2.44, "mean": 0.509}, "equal_relaxation_times": {"xx": 16.5, "xz": 12.4, "yy": -5.78, "zx": 3.34, "zz": -5.41, "mean": 1.77}}, "HSE06": {"equal_mean_free_paths": {"xx": 12.2, "xz": 10.8, "yy": -10.0, "zx": 4.31, "zz": -2.06, "mean": 0.047}, "equal_relaxation_times": {"xx": 16.9, "xz": 11.8, "yy": -6.17, "zx": 1.2, "zz": -4.94, "mean": 1.92}}, "r²SCAN with spin–orbit coupling": {"equal_mean_free_paths": {"xx": 9.73, "xz": 8.05, "yy": -6.41, "zx": 4.78, "zz": -2.64, "mean": 0.227}, "equal_relaxation_times": {"xx": 11.4, "xz": 9.12, "yy": -4.42, "zx": 3.47, "zz": -6.11, "mean": 0.305}}}, "its_mean_for_equal_paths": {"sign": "It's within 0.05e-10 m³/C of zero in at least one method, so its sign is unsure.", "range_across_methods_1e-10_m3_C": 0.588, "as_percent_of_their_mean_size": 210.0}, "by_band_in_r²SCAN_for_equal_paths": {"about": "The bands near the Fermi level, upwards in energy, but for those with next to no part. Two that a screw axis sticks together on a face of the zone count as one.", "bands": [{"percent_of_the_conductivity": 48.2, "part_of_the_mean_Hall_coefficient_1e-10_m3_C": 12.3}, {"percent_of_the_conductivity": 51.8, "part_of_the_mean_Hall_coefficient_1e-10_m3_C": -11.6}]}, "magnetoresistance": {"about": "The rise of the resistivity in a field, in % and to no finer than 0.001, for equal paths. It depends only on the field times the path. A mean is over fields and currents along x, y and z. These values have no lab check.", "transverse_mean": {"r²SCAN": {"100 T nm": 2.9, "1000 T nm": 79.0}, "PBEsol": {"100 T nm": 3.2, "1000 T nm": 84.0}, "LAK": {"100 T nm": 2.7, "1000 T nm": 74.0}, "HSE06": {"100 T nm": 2.7, "1000 T nm": 79.0}, "r²SCAN with spin–orbit coupling": {"100 T nm": 3.1, "1000 T nm": 87.0}}, "longitudinal_mean": {"r²SCAN": {"100 T nm": 1.3, "1000 T nm": 22.0}, "PBEsol": {"100 T nm": 1.6, "1000 T nm": 25.0}, "LAK": {"100 T nm": 1.2, "1000 T nm": 20.0}, "HSE06": {"100 T nm": 1.1, "1000 T nm": 20.0}, "r²SCAN with spin–orbit coupling": {"100 T nm": 1.2, "1000 T nm": 21.0}}, "in_r²SCAN_at_100_T_nm": {"field along x": {"current along x": 1.3, "current along y": 2.2, "current along z": 1.9}, "field along y": {"current along x": 5.0, "current along y": 1.6, "current along z": 3.4}, "field along z": {"current along x": 2.5, "current along y": 2.4, "current along z": 1.1}}}, "Fermi_surface": {"r²SCAN": {"rho_lambda_1e-16_ohm_m2": {"xx": 27.6, "xz": 6.05, "yy": 40.5, "zx": 6.05, "zz": 30.4, "mean": 30.9}, "mean_speed_1e5_m_s": 3.02, "ballistic_conductance_1e15_S_m2": {"(001)": 0.249, "(100)": 0.228, "(010)": 0.199, "(110)": 0.222, "(101)": 0.225, "(011)": 0.232, "(111)": 0.223}}, "PBEsol": {"rho_lambda_1e-16_ohm_m2": {"xx": 25.5, "xz": 3.99, "yy": 33.1, "zx": 3.99, "zz": 23.7, "mean": 26.4}, "mean_speed_1e5_m_s": 2.87, "ballistic_conductance_1e15_S_m2": {"(001)": 0.307, "(100)": 0.267, "(010)": 0.242, "(110)": 0.263, "(101)": 0.277, "(011)": 0.281, "(111)": 0.273}}, "LAK": {"rho_lambda_1e-16_ohm_m2": {"xx": 28.9, "xz": 7.85, "yy": 45.2, "zx": 7.85, "zz": 35.8, "mean": 33.8}, "mean_speed_1e5_m_s": 3.07, "ballistic_conductance_1e15_S_m2": {"(001)": 0.219, "(100)": 0.208, "(010)": 0.177, "(110)": 0.203, "(101)": 0.196, "(011)": 0.205, "(111)": 0.196}}, "HSE06": {"rho_lambda_1e-16_ohm_m2": {"xx": 30.0, "xz": 10.8, "yy": 44.5, "zx": 10.8, "zz": 39.2, "mean": 34.1}, "mean_speed_1e5_m_s": 3.66, "ballistic_conductance_1e15_S_m2": {"(001)": 0.211, "(100)": 0.198, "(010)": 0.176, "(110)": 0.197, "(101)": 0.183, "(011)": 0.2, "(111)": 0.185}}, "r²SCAN with spin–orbit coupling": {"rho_lambda_1e-16_ohm_m2": {"xx": 28.1, "xz": 6.46, "yy": 42.8, "zx": 6.46, "zz": 30.7, "mean": 31.6}, "mean_speed_1e5_m_s": 2.96, "ballistic_conductance_1e15_S_m2": {"(001)": 0.246, "(100)": 0.222, "(010)": 0.19, "(110)": 0.216, "(101)": 0.22, "(011)": 0.226, "(111)": 0.217}}}, "at_0_K": {"Hall_coefficient_1e-10_m3_C": {"r²SCAN": {"equal_mean_free_paths": {"xx": 10.8, "xz": 7.98, "yy": -5.99, "zx": 4.47, "zz": -1.83, "mean": 0.984}, "equal_relaxation_times": {"xx": 12.6, "xz": 9.8, "yy": -4.03, "zx": 3.53, "zz": -6.54, "mean": 0.666}}}, "largest_change_of_a_component_with_finer_meshes_and_sheets_in_r²SCAN": {"equal_mean_free_paths": {"1e-10_m3_C": 0.01, "percent_of_the_largest_component": 0.1}, "equal_relaxation_times": {"1e-10_m3_C": 0.021, "percent_of_the_largest_component": 0.2}}}, "copper_calculated_likewise": {"Hall_coefficient_at_295_K_1e-10_m3_C": {"with_the_phonons'_scattering": {"r²SCAN": -0.399, "PBEsol": -0.389, "RPBE": -0.477}, "equal_mean_free_paths": {"r²SCAN": -0.357, "PBEsol": -0.358, "LAK": -0.35, "HSE06": -0.375}, "equal_relaxation_times": {"r²SCAN": -0.452, "PBEsol": -0.453, "LAK": -0.444, "HSE06": -0.472}}, "transverse_magnetoresistance_at_100_T_nm_percent": {"r²SCAN": 0.027, "PBEsol": 0.027, "LAK": 0.027, "HSE06": 0.028}}, "structure_in_r²SCAN": {"conventional_cell": {"lengths_A": [6.0, 6.373, 7.9323], "angles_deg": [90.0, 124.78, 90.0]}, "primitive_vectors_A": [[6.0, 0.0, 0.0], [0.0, 6.373, 0.0], [-4.5243, 0.0, 6.5155]], "fractional_sites": [["La", 0.2067, 0.1413, 0.4119], ["La", 0.7933, 0.6413, 0.0881], ["La", 0.7933, 0.8587, 0.5881], ["La", 0.2067, 0.3587, 0.9119], ["Ni", 0.3677, 0.6067, 0.3325], ["Ni", 0.6323, 0.1067, 0.1675], ["Ni", 0.6323, 0.3933, 0.6675], ["Ni", 0.3677, 0.8933, 0.8325], ["Ga", 0.2723, 0.6337, 0.5862], ["Ga", 0.7277, 0.1337, 0.9138], ["Ga", 0.7277, 0.3663, 0.4138], ["Ga", 0.2723, 0.8663, 0.0862]]}, "notes_on_the_results": {"doubts": ["In HSE06 the program warned of a possible lower state, with a gap or unpaired spins, though true metals can get that warning too. None was searched for.", "In r²SCAN its bands' parts of the mean Hall coefficient for equal paths nearly cancel, so unequal scattering could change even its sign."]}, "run_times": ["r²SCAN relaxation of the crystal, with a search for lower electronic states, in our DFT code (12 atoms): 1,243 s on 32 vCPUs (Intel Xeon).", "r²SCAN Fermi sheets at 295 K, with their orbits in a magnetic field, in our DFT code (12 atoms): 634 s on 16 vCPUs (Intel Xeon).", "r²SCAN Fermi sheets at 0 K, with their orbits in a magnetic field, in our DFT code, 2 runs (12 atoms): 80 to 502 s each on 16 vCPUs (AMD EPYC, Intel Xeon).", "PBEsol Fermi sheets at 295 K, with their orbits in a magnetic field, in our DFT code (12 atoms): 474 s on 16 vCPUs (AMD EPYC 9755).", "LAK Fermi sheets at 295 K, with their orbits in a magnetic field, in our DFT code (12 atoms): 174 s on 16 vCPUs (AMD EPYC).", "HSE06 Fermi sheets at 295 K, with their orbits in a magnetic field, in our DFT code (12 atoms): 469 s on 16 vCPUs (Intel Xeon).", "r²SCAN with spin–orbit coupling Fermi sheets at 295 K, with their orbits in a magnetic field, in our DFT code, in which at least one calculation stopped for want of memory: 710 s on 16 vCPUs (Intel Xeon).", "r²SCAN with spin–orbit coupling Fermi sheets at 295 K, with their orbits in a magnetic field, in our DFT code (12 atoms): 733 s on 16 vCPUs (Intel Xeon).", "r²SCAN with spin–orbit coupling Fermi sheets at 295 K, for the sum over their triangles, in our DFT code (12 atoms): 299 s on 16 vCPUs (AMD EPYC)."]}